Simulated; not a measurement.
{"material": "amorphous Al₆₀Si₄₀ oxynitride with 27% N", "family": "silicate glasses and oxynitrides", "design": {"base": "Si", "second": "Al", "second_percent": 60, "third": null, "third_percent": 0, "fourth": null, "fourth_percent": 0, "nitrogen": 27}, "nominal_atomic_percent": {"Al": 24.02, "N": 16.19, "O": 43.77, "Si": 16.01}, "method": "One cell of this glass, which learned potentials quenched from the melt and DFT then relaxed. One cell's values scatter about the glass's. Springs kept the hot anions from pairing. So fast a quench leaves more disorder than a real glass has, and the composition may really crystallise or unmix. VASP then calculated the cells in r²SCAN+rVV10 at one k-point, without spin. A cell counts as relaxed if no force is over 0.15 eV/Å. A learned potential proposes how the ions follow a strain or a field, and directions in which it slides are pinned. That can leave one cell's modulus a fifth too high. The moduli are Voigt's averages, an upper bound. Neighbours are counted within 1.32 times the cation's usual distance to its three nearest anions, and their means are over the cations. The mean bond length averages each kind of bond's median. The formation energy is from the elements' crystals and molecules, whose runs had their own cutoff and k-meshes, with no correction. The electrons' responses are plain r²SCAN's. The spectrum is of independent electrons on a finer mesh, with the empty bands raised by HSE06's shift. Tauc's line is fitted where α is 30,000 to 200,000 per cm, and no gap is given where it ends well below the cells' lowest transitions. The index is at 633 nm, from ε∞ in a finite field, with that spectrum's dispersion.", "check_against_measurements": {"summary": "Against measurements on dense films and bulk glasses of oxides and oxynitrides, this method's mean error, and its root-mean-square error in a change, were: density 1% low and 5% (45 cases); Young's modulus 18% low and 21% (29 cases); index 1% high and 3% (34 cases); dielectric constant κ 3% low and 37% (76 cases); Tauc gap 13% low and 23% (31 cases, and 1 with no value). Over amorphous materials of all sorts, they were 1% high and 2% for 50 bond lengths, and 1% high and 13% for 53 coordination numbers. No formation energy or thermal conductivity was compared.", "properties": {"density": {"bar": "met", "least_change_taken_as_resolved": "12%"}, "Young's modulus": {"bar": "missed, with an error in a change of 21% (23% among films), against a bar of 11% and 64% for predicting no change", "least_change_taken_as_resolved": "26%"}, "refractive index": {"bar": "missed, with an error in a change of 4.1% among films, against a bar of 3.5% and 19% for predicting no change", "least_change_taken_as_resolved": "7%"}, "dielectric constant κ": {"bar": "missed, with an error in a change of 37% (45% among films), against a bar of 15% and 90% for predicting no change", "least_change_taken_as_resolved": "57%"}, "Tauc gap": {"bar": "missed, with an error in a change of 23%, against a bar of 9% and 39% for predicting no change", "least_change_taken_as_resolved": "26%"}, "mean bond length": {"bar": "missed, with an error in a change of 2.7% among films, against a bar of 2% and 22% for predicting no change", "least_change_taken_as_resolved": "4%"}, "mean coordination number": {"bar": "missed, with an error in a change of 13% (15% among films), against a bar of 10% and 69% for predicting no change", "least_change_taken_as_resolved": "17%"}}}, "atoms_in_the_cell": {"Al": 24, "N": 16, "O": 44, "Si": 16}, "density_g_per_cm3": 2.815, "youngs_modulus_gpa": 140.582, "mean_coordination": 4.125, "mean_bond_length_angstrom": 1.752, "formation_energy_ev_per_atom": -2.552, "bulk_modulus_gpa": 105.672, "shear_modulus_gpa": 54.989, "failures": [], "structure_from_the_learned_potential": {"cubic_cell_side_angstrom": 10.608, "positions_angstrom": {"Al": [[1.591, 10.115, 4.721], [3.521, 1.212, 9.098], [8.364, 0.282, 0.128], [6.229, 6.296, 3.489], [4.186, 0.628, 3.245], [0.752, 2.316, 7.426], [10.121, 1.862, 4.938], [1.446, 7.762, 9.587], [5.811, 2.334, 6.732], [8.348, 5.537, 2.295], [0.268, 4.522, 6.035], [7.999, 3.655, 4.683], [6.266, 2.534, 9.868], [7.485, 7.842, 1.005], [1.598, 7.05, 5.116], [8.775, 4.032, 10.344], [8.115, 2.114, 2.057], [4.888, 7.456, 5.335], [0.878, 8.373, 2.21], [5.96, 5.221, 6.192], [1.526, 10.061, 8.257], [8.529, 1.698, 8.136], [3.089, 8.587, 6.936], [9.152, 9.04, 9.003]], "N": [[8.736, 7.777, 7.777], [4.473, 5.392, 10.148], [6.393, 6.993, 6.341], [10.356, 4.957, 10.252], [0.15, 0.419, 4.126], [6.383, 0.689, 6.015], [7.691, 7.344, 2.815], [1.154, 10.123, 1.742], [4.465, 2.537, 9.869], [8.183, 1.94, 4.052], [3.806, 9.816, 2.198], [1.312, 2.659, 5.719], [0.803, 7.422, 0.667], [3.426, 4.254, 1.433], [9.277, 0.831, 1.584], [10.216, 5.718, 2.459]], "O": [[5.84, 0.997, 3.376], [8.754, 0.165, 8.956], [3.04, 0.703, 4.652], [9.79, 8.96, 2.736], [5.836, 5.648, 1.894], [1.184, 3.415, 2.701], [1.189, 5.361, 4.647], [1.561, 8.379, 3.939], [0.566, 7.22, 6.494], [1.784, 9.734, 6.468], [9.7, 1.826, 6.771], [6.507, 9.211, 7.95], [4.607, 9.126, 6.185], [9.201, 2.697, 9.346], [0.576, 4.068, 7.754], [1.778, 1.198, 8.298], [7.107, 1.561, 0.485], [7.518, 4.999, 3.764], [5.161, 7.926, 3.615], [9.915, 3.751, 4.492], [6.78, 3.637, 5.929], [6.788, 2.078, 8.228], [8.575, 6.396, 0.631], [2.841, 0.142, 10.307], [2.693, 8.699, 8.62], [1.654, 6.228, 8.832], [3.461, 3.117, 3.963], [2.152, 3.752, 9.645], [6.963, 4.254, 9.871], [9.372, 5.451, 6.287], [5.417, 4.717, 7.774], [3.061, 1.578, 2.014], [7.699, 9.814, 4.111], [3.163, 7.19, 5.886], [8.397, 3.796, 1.516], [4.522, 0.338, 7.975], [5.069, 5.68, 4.724], [5.85, 8.428, 1.028], [0.301, 9.115, 9.051], [3.661, 7.101, 1.658], [8.339, 9.062, 0.024], [6.579, 6.798, 9.08], [9.173, 7.837, 5.062], [4.08, 2.55, 6.407]], "Si": [[3.618, 3.898, 10.327], [5.859, 5.345, 9.186], [4.65, 8.375, 2.093], [2.781, 3.16, 2.497], [5.584, 10.183, 7.028], [10.3, 6.182, 0.788], [0.347, 4.604, 3.4], [4.378, 5.691, 1.226], [7.026, 7.663, 7.722], [10.352, 0.014, 2.531], [1.009, 4.819, 9.179], [9.551, 7.074, 6.455], [8.523, 8.46, 3.74], [7.039, 0.666, 4.44], [2.645, 0.041, 1.273], [2.93, 2.321, 5.31]]}}, "structure_relaxed_by_dft": {"cubic_cell_side_angstrom": 10.611, "positions_angstrom": {"Al": [[1.591, 10.119, 4.733], [3.526, 1.213, 9.099], [8.374, 0.285, 0.134], [6.227, 6.289, 3.489], [4.183, 0.646, 3.242], [0.749, 2.315, 7.431], [10.116, 1.865, 4.939], [1.452, 7.756, 9.587], [5.811, 2.336, 6.737], [8.348, 5.538, 2.294], [0.275, 4.516, 6.034], [8.0, 3.659, 4.685], [6.27, 2.531, 9.867], [7.492, 7.846, 1.004], [1.604, 7.049, 5.119], [8.77, 4.038, 10.344], [8.117, 2.116, 2.061], [4.891, 7.453, 5.337], [0.883, 8.372, 2.211], [5.945, 5.214, 6.192], [1.532, 10.059, 8.269], [8.532, 1.698, 8.139], [3.102, 8.586, 6.946], [9.154, 9.044, 9.01]], "N": [[8.737, 7.774, 7.781], [4.472, 5.399, 10.148], [6.388, 6.985, 6.343], [10.352, 4.963, 10.248], [0.149, 0.419, 4.137], [6.392, 0.686, 6.019], [7.688, 7.34, 2.817], [1.152, 10.125, 1.741], [4.47, 2.544, 9.862], [8.192, 1.94, 4.059], [3.815, 9.828, 2.194], [1.305, 2.671, 5.721], [0.821, 7.415, 0.669], [3.433, 4.25, 1.431], [9.282, 0.834, 1.593], [10.215, 5.721, 2.46]], "O": [[5.837, 1.017, 3.383], [8.763, 0.168, 8.963], [3.035, 0.71, 4.652], [9.799, 8.955, 2.742], [5.836, 5.644, 1.894], [1.178, 3.418, 2.698], [1.194, 5.363, 4.644], [1.568, 8.381, 3.941], [0.566, 7.226, 6.489], [1.801, 9.74, 6.478], [9.695, 1.836, 6.77], [6.513, 9.212, 7.957], [4.618, 9.123, 6.186], [9.199, 2.704, 9.347], [0.575, 4.07, 7.754], [1.782, 1.197, 8.295], [7.113, 1.564, 0.486], [7.52, 5.001, 3.763], [5.161, 7.929, 3.619], [9.913, 3.753, 4.488], [6.773, 3.635, 5.922], [6.792, 2.08, 8.226], [8.577, 6.4, 0.636], [2.838, 0.146, 10.305], [2.697, 8.695, 8.629], [1.658, 6.227, 8.823], [3.457, 3.125, 3.966], [2.147, 3.752, 9.658], [6.962, 4.255, 9.875], [9.378, 5.448, 6.283], [5.418, 4.711, 7.777], [3.052, 1.583, 2.013], [7.695, 9.82, 4.088], [3.168, 7.193, 5.887], [8.394, 3.8, 1.516], [4.529, 0.343, 7.976], [5.066, 5.677, 4.718], [5.851, 8.413, 1.027], [0.302, 9.107, 9.053], [3.659, 7.102, 1.669], [8.346, 9.069, 0.031], [6.584, 6.8, 9.084], [9.162, 7.847, 5.071], [4.081, 2.552, 6.405]], "Si": [[3.62, 3.898, 10.325], [5.862, 5.347, 9.19], [4.651, 8.381, 2.096], [2.777, 3.165, 2.498], [5.592, 10.185, 7.03], [10.311, 6.183, 0.789], [0.339, 4.605, 3.402], [4.376, 5.691, 1.224], [7.027, 7.659, 7.722], [10.356, 0.015, 2.541], [1.006, 4.819, 9.177], [9.552, 7.075, 6.459], [8.521, 8.46, 3.736], [7.043, 0.67, 4.441], [2.641, 0.041, 1.272], [2.921, 2.326, 5.312]]}}, "run_times": ["melt and quench on the learned potential PET-MAD-S 1.6 (with VASP's single points, to correct its pressure), 6 runs (100 to 102 atoms): 6,114 to 7,107 s each on 4 vCPUs (AMD EPYC).", "r²SCAN+rVV10 relaxation in VASP, 6 runs (100 to 102 atoms): 169 to 303 s each on 16 vCPUs (AMD EPYC, Intel Xeon).", "r²SCAN response to a field in VASP, 4 runs (100 to 102 atoms): 515 to 1,081 s each on 16 vCPUs (AMD EPYC).", "r²SCAN+rVV10 force constants in VASP, 4 runs (100 to 102 atoms): 372 to 597 s each on 16 vCPUs (AMD EPYC).", "r²SCAN+rVV10 elastic constants in VASP, 6 runs (100 to 102 atoms): 577 to 859 s each on 16 vCPUs (AMD EPYC, Intel Xeon).", "HSE06 levels in VASP, 4 runs (100 to 102 atoms): 73 to 112 s each on 16 vCPUs (AMD EPYC, Intel Xeon).", "r²SCAN optical spectrum in VASP, 4 runs (100 to 102 atoms): 487 to 700 s each on 16 vCPUs (AMD EPYC)."]}